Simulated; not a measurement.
{"property": "migration barrier of a dopant or an impurity", "host": "HfO2", "host_structure": "polar orthorhombic", "guest": "Fe", "defect": "interstitial Fe", "charge": 3, "unpaired_electrons": 1, "choice_of_charge": "A rough first look in r²SCAN tried the charges +3, +2, +1 and 0. This one was taken as the lowest of those over part of the gap. It needn't be the stable one at a given Fermi level.", "definition": "The highest point of the lowest path that was found on which the guest can travel without end in at least one direction, counted from the defect's lowest form (a form is a relaxed local minimum), at a fixed charge and spin. As for diffusion in equilibrium, the path needn't pass through that form, though a guest that starts there has to get out of it first. The guest may take a host atom's site while that atom stays beside it (within 3.3 Å for the lowest form, unless the path has a lower one, and about 4.7 Å on the way, or 0.3 Å more in the larger cell). It leaves out the energy to form the defect, and any trapping at others.", "method": "Plane-wave PAW DFT in our DFT code, on the host's r²SCAN lattice, with the supercell fixed and all atoms free. Forms were relaxed from many starts and joined by climbing-image elastic bands, in r²SCAN at 420 eV, in 96 sites with one mean-value k-point. The search then went on from its low forms and hops in 288 sites with the Γ point. In all it took 351 relaxations and 247 bands in r²SCAN. r²SCAN's barrier is from single points on the deciding structures, at 520 eV with one mean-value k-point. HSE06's adds to each of those the change from r²SCAN to HSE06 in the 96-site cell, where both relaxed the forms and the bands. HSE06 had no search of its own. The number of unpaired electrons was held, and a path on which it changes could be lower. A charged cell has a uniform background, and no correction, which would nearly cancel in a barrier. There is no zero-point, thermal, spin–orbit or added dispersion term.", "known_errors": "Against measured barriers of interstitials, r²SCAN missed 13 in covalent semiconductors, mostly silicon, by 0.11 eV on average (at worst 0.75 too low); 5 of H, Li and He in TiO₂, SnO₂ and In₂O₃ by 0.42 eV on average (at worst 1.15 too low); and 10 loosely measured ones, most in nitrides, by 0.43 eV on average (at worst 1.15 too low). HSE06 did about as well. None was of a halogen or in HfO₂, ZrO₂ or Al₂O₃, and a measured barrier can include trapping or be along a harder direction. The search can miss a lower form or path. A second one, with other random starts and twice the effort, moved 3 of 97 barriers by over 0.1 eV. VASP, on the same structures, came within 0.02 eV of 18 r²SCAN barriers of closed-shell defects in hosts with a gap, on average, and 0.11 at worst.", "doubts": ["Some of these results are doubtful; see the notes after them."], "migration_barrier_eV": {"r2SCAN": 3.11, "HSE06": 3.3}, "r2SCAN_barrier_is_for_travel": "along [0 0 1]", "directions": {"about": "These are r²SCAN's as relaxed, and those by extent count from form A. Directions and planes are in the conventional cell, and stand for their equivalents, which together may span more dimensions than one path does. All but the lowest had a lighter search, and so are upper bounds.", "r2SCAN_barriers_by_extent_of_travel_eV": {"along [0 0 1]": 3.12, "within the (0 1 0) plane": 3.51}}, "path": {"about": "Structures and energies here are r²SCAN's as relaxed, before the final single points, and energies count from form A. A letter stands for all of a form's copies by symmetry, and a hop may be taken either way. Up to five of the lowest forms are listed, with those on the path. Other atoms than those named may lie well off their sites.", "forms": {"A": {"r2SCAN_energy_eV": 0.0, "is": "Fe between the sites. Nearest to the guest are 6 O at 1.83 to 1.99 Å."}, "B": {"r2SCAN_energy_eV": 1.9, "is": "Fe between the sites. Nearest to the guest are 6 O at 1.78 to 2.05 Å."}, "C": {"r2SCAN_energy_eV": 2.0, "is": "Fe between the sites. Nearest to the guest are 5 O at 1.83 to 1.99 Å."}, "D": {"r2SCAN_energy_eV": 2.11, "is": "Fe 0.9 Å from a site of Hf, with a displaced Hf atom 2.5 Å from it. Nearest to the guest are 5 O at 1.80 to 1.98 Å."}, "E": {"r2SCAN_energy_eV": 2.36, "is": "Fe between the sites, with a displaced Hf atom 2.5 Å from it. Nearest to the guest are 4 O at 1.73 to 1.84 Å."}, "F": {"r2SCAN_energy_eV": 2.72, "is": "Fe between the sites. Nearest to the guest are 5 O at 1.79 to 2.03 Å."}}, "hops": [{"hop": 1, "between": ["A", "F"], "largest_moves": "Fe by 1.1 Å", "r2SCAN_energies_along_it_eV": [0.0, 0.58, 1.97, 3.09, 2.85, 2.72]}, {"hop": 2, "between": ["A", "F"], "largest_moves": "Fe by 1.9 Å", "r2SCAN_energies_along_it_eV": [0.0, 0.4, 0.92, 2.18, 2.86, 3.12, 2.9, 2.72], "is_the_highest": true, "its_moments_or_occupations_change_on_the_way": true}], "a_sequence_of_hops_that_repeats": [1, 2], "at_the_highest_saddle": "Nearest to the guest are 4 O at 1.77 to 1.86 Å.", "in_HSE06": "Its value is from another path than this one, which comes close in r²SCAN."}, "other_spins_with_energies_over_this_lowest_form": [{"unpaired_electrons": 5, "lowest_form_eV": {"r2SCAN": 0.4, "HSE06": 0.01}, "top_of_its_path_eV": {"r2SCAN": 2.2, "HSE06": 2.04}}, {"unpaired_electrons": 3, "lowest_form_eV": {"r2SCAN_in_the_smaller_cell": 0.32}, "top_of_its_path_eV": {"r2SCAN_in_the_smaller_cell": 2.3}}], "r2SCAN_as_relaxed_by_sites_in_the_supercell_eV": {"96": 2.85, "288": 3.12, "96, for the larger cell's form and saddle": 3.08}, "structures": {"about": "The cells are the host's r²SCAN ones. The atoms are those within 4.5 Å of the guest, in Å from it, as r²SCAN relaxed them. The saddle needn't lie beside the lowest form.", "space_group": "Pca2_1 (29)", "conventional_cell_ang": [[5.246, 0.0, 0.0], [0.0, 5.03, 0.0], [0.0, 0.0, 5.059]], "supercell_ang": [[10.493, 0.0, 10.118], [10.493, 0.0, -10.118], [0.0, 15.091, -10.118]], "lowest_form": ["Fe 0.00 0.00 0.00", "O 1.28 0.85 -0.99", "O -1.08 -1.22 0.97", "O -0.49 -1.16 -1.42", "O -0.06 1.31 1.38", "O 1.36 -1.19 0.82", "O -1.24 1.31 -0.84", "Hf -2.52 -0.25 -0.20", "Hf 0.79 -0.14 2.57", "Hf 0.46 2.66 -0.28", "Hf 0.42 -2.75 -0.23", "O 2.06 -1.57 -1.52", "Hf 0.81 -0.27 -2.88", "Hf 3.09 -0.23 -0.20", "O 2.55 0.77 1.66", "O -2.83 0.80 1.57", "O -0.11 1.44 -3.48", "O -0.60 -1.28 3.55", "Hf -1.91 2.46 2.28", "O -0.13 -3.56 1.57", "O -1.34 -3.57 -0.97", "O -3.29 -1.65 -1.51", "Hf -1.92 -2.61 2.31", "O -0.81 3.77 1.02", "O 1.81 3.44 1.04", "O -3.60 -1.58 1.05", "Hf -1.87 2.44 -2.81", "O -0.67 3.81 -1.54", "O -4.05 0.79 -1.01", "O -0.80 -1.23 -3.99", "O 3.88 1.45 -0.95", "O 2.00 3.44 -1.51", "Hf -1.87 -2.63 -2.78", "O 2.06 -1.57 3.48", "O -1.21 1.34 3.95", "O 2.52 0.75 -3.49", "O -2.73 0.73 -3.45"], "highest_saddle": ["Fe 0.00 0.00 0.00", "O -0.97 1.23 0.83", "O 1.59 0.30 0.74", "O 0.16 -1.77 -0.16", "O 0.43 0.93 -1.55", "Hf 1.61 -0.90 -1.60", "Hf -1.98 -0.64 1.53", "O -2.07 0.29 -1.79", "Hf 0.99 2.24 1.39", "Hf -1.40 2.15 -1.26", "O -0.32 -1.59 2.43", "O -0.16 -1.65 -2.60", "O 2.65 -1.93 -0.11", "O -2.66 -2.02 0.07", "O 0.43 1.10 3.16", "O -0.12 3.43 0.01", "Hf 1.00 -3.07 1.31", "Hf -1.30 -3.03 -1.28", "O -3.49 0.36 0.61", "O 3.14 0.30 -2.01", "O 2.53 2.98 0.05", "Hf 3.66 -0.70 1.30", "O 2.36 -2.01 2.49", "O -2.26 0.35 3.27", "Hf 1.32 -0.62 3.78", "O -0.77 -3.98 0.54", "O -2.75 3.03 0.01", "Hf -3.93 -0.67 -1.24", "O -0.23 3.31 -2.54", "Hf -1.62 -0.68 -3.79", "O -2.84 -2.01 -2.50", "O 2.54 -2.24 -2.69", "O -0.25 3.48 2.56", "O 3.06 0.36 3.06", "O -3.01 -2.00 2.63", "Hf 1.01 2.07 -3.85"]}, "notes_on_the_results": {"doubts": ["If the spin changes on the way, to 5 unpaired electrons, the barrier in r²SCAN could be as low as 2.20 eV. The crossing between the spins wasn't calculated.", "If the spin changes on the way, to 5 unpaired electrons, the barrier in HSE06 could be as low as 2.04 eV. The crossing between the spins wasn't calculated.", "If the spin changes on the way, to 3 unpaired electrons, the barrier in r²SCAN in the smaller cell could be as low as 2.30 eV. The crossing between the spins wasn't calculated."]}, "warnings_in_any_run_including_those_set_aside": {"cutoff_below_recommended": "The cutoff of 420 eV is below the recommended 500 eV.", "changed_orbitals": "An atom's p, d or f electrons moved to other orbitals or atoms between two SCF runs.", "changed_spin": "The magnetic moment of an atom or the cell changed by 0.4 Bohr magnetons between two SCF runs.", "lost_moment": "An atom or the cell lost its initial magnetic moment.", "neb_electronic_states": "The barrier may be based on energies from two different electronic states.", "barrier_in_doubt": "The path is highest at an end point, so it has no barrier, to the accuracy of force_tolerance.", "neb_end_point": "The first end point is at least 1.976 eV higher than another geometry on the same side of the energy maximum, so the barrier from this end point is underestimated."}, "run_times": ["a first look at one charge, with several r²SCAN relaxations side by side, in our DFT code (97 atoms): 1,409 s on 16 vCPUs (AMD EPYC).", "a stretch of the search, which is many r²SCAN relaxations and elastic bands, in our DFT code, 21 runs (97 atoms): 1,816 to 8,317 s each on 16 vCPUs (AMD EPYC).", "r²SCAN single point, in our DFT code, 10 runs (97 atoms): 30 to 69 s each on 16 vCPUs (AMD EPYC).", "a stretch of the search, which is many r²SCAN relaxations and elastic bands, in our DFT code, 5 runs (289 atoms): 5,785 to 7,827 s each on 32 vCPUs (AMD EPYC).", "r²SCAN single point, at the higher cutoff and on the finer mesh, in our DFT code, 6 runs (289 atoms): 423 to 670 s each on 16 vCPUs (AMD EPYC).", "relaxations in r²SCAN and then in HSE06, in our DFT code, 2 runs (97 atoms): 366 to 520 s each on 16 vCPUs (AMD EPYC).", "elastic bands in r²SCAN and then in HSE06, with their ends' relaxations, in our DFT code, 4 runs (97 atoms): 2,395 to 3,556 s each on 16 vCPUs (AMD EPYC).", "elastic bands in r²SCAN and then in HSE06, with their ends' relaxations, in our DFT code, 2 runs (97 atoms): 1,639 to 2,813 s each on 32 vCPUs (AMD EPYC).", "HSE06 single point, in our DFT code, 2 runs (97 atoms): 205 to 327 s each on 16 vCPUs (AMD EPYC)."]}